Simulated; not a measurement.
{"formula": "KUVO6", "space_group": "P2_1/c", "property": "elastic stiffness", "method": {"name": "r²SCAN, from the stresses under strains of about 1% with the atoms relaxed, at 0 K", "program": "dft", "known_error": "In our tests of r²SCAN on semiconductors and insulators without moments, the bulk modulus was typically 6% from the measured one (167 crystals), and the shear modulus 4%, mostly too high (57)."}, "notes": ["The constants are the independent ones, in Voigt's notation, with x along a and y in the plane of a and b.", "The first three moduli are a polycrystal's, as Hill's means of Reuss's and Voigt's bounds, and they give the sound speeds and the Debye temperature. The hydrostatic bulk modulus is a single crystal's, in the limit of zero pressure. The minimum conductivity is Cahill's estimate of what vibrations alone would carry in the same solid fully disordered, at high temperature, and isn't the crystal's.", "An elastically stable crystal can still have unstable vibrations.", "The values leave out spin–orbit coupling.", "The remaining notes are on the crystal's structure and ground state.", "Where empty 5f levels set the gap, that in r²SCAN can be far narrower than a hybrid functional's, and we haven't tested it against measurement.", "With spin–orbit coupling a gap in r²SCAN is usually too narrow, so it needn't be nearer the real one than the gap without."], "caution": "Some of these results are doubtful; see the notes after them.", "structure": {"cell": {"a": 6.705, "b": 8.347, "c": 10.482, "beta": 102.4}, "sites": [["K", "4e", 0.0354, 0.2103, 0.3414], ["U", "4e", 0.4862, 0.0217, 0.1805], ["V", "4e", 0.3805, 0.6464, 0.9477], ["O", "4e", 0.1426, 0.6276, 0.9488], ["O", "4e", 0.2195, 0.074, 0.135], ["O", "4e", 0.2466, 0.0306, 0.7722], ["O", "4e", 0.4014, 0.7088, 0.7845], ["O", "4e", 0.4588, 0.0617, 0.3951], ["O", "4e", 0.4572, 0.6561, 0.5058]], "relaxed_in": "r²SCAN", "starting_structure": "a calculated one from the Materials Project"}, "values": {"bulk_modulus_GPa": 36.5, "shear_modulus_GPa": 19.4, "young_modulus_GPa": 49.4, "poisson_ratio": 0.27, "elastically_stable": true, "elastic_constants_GPa": {"C11": 35.4, "C12": 28.0, "C13": 21.2, "C22": 105, "C23": 44.8, "C33": 103, "C44": 36.0, "C55": 17.2, "C66": 14.2, "C15": -7.5, "C25": -11.2, "C35": -27.4, "C46": -7.2}, "density_g_per_cm3": 4.92, "hydrostatic_bulk_modulus_GPa": 25.0, "bulk_modulus_bounds_GPa": [25.0, 48.0], "shear_modulus_bounds_GPa": [15.3, 23.5], "universal_anisotropy_index": 3.6, "bulk_over_shear_modulus": 1.88, "young_moduli_along_x_y_z_GPa": [26.5, 73.8, 51.9], "linear_compressibilities_along_x_y_z_per_TPa": [27.3, 0.36, 12.4], "longitudinal_sound_speed_km_per_s": 3.56, "transverse_sound_speed_km_per_s": 1.99, "mean_sound_speed_km_per_s": 2.21, "debye_temperature_K": 262, "minimum_lattice_thermal_conductivity_W_per_m_K": 0.66}, "ground_state": {"method": "r²SCAN", "program": "dft", "energy_above_hull_meV_per_atom": 0, "magnetic_order": "none"}, "notes_on_the_results": {"notes": ["The crystal is so anisotropic that its polycrystal's moduli are only a rough guide.", "The remaining notes are on the crystal's structure and ground state.", "The ground state's band edges weren't searched for again with spin–orbit coupling, so its gap with that may be too wide."]}, "run_times": {"this_property": ["r²SCAN relaxation in a fixed cell for the elastic constants, 8 runs (36 atoms, 36 k-points): from 74 s (4 steps) to 5.3 min (7 steps) on 4 vCPUs, summing to 22 min.", "r²SCAN relaxation in a fixed cell for the elastic constants (36 atoms, 36 k-points, 7 steps): 5 s on one H100 GPU.", "Together these used 90 vCPU-minutes and 5 s of an H100."]}}